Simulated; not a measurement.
{"title": "H* + H* → H₂(g), at two top atoms that face each other across a trough (Al–H and As–H) on AlAs(110)", "sort": "recombinative desorption", "process": "epitaxy on AlAs from the vapour, or its doping, pretreatment or contamination", "equation": "H* + H* → H₂(g)", "surface": "AlAs(110): unreconstructed, and the face of cleavage rather than the usual one of growth. It is clean but for the reacting site. The site is two top atoms that face each other across a trough (Al and As), which each bear H. In the equation, * marks a group on the surface.", "series": [{"series": "recombinative desorption, as the crystal changes (reaction: H* + H* → H₂(g); face: (110); cover of the other sites: none; site: two top atoms that face each other across a trough)", "what_changes": "the crystal", "here": "AlAs, at two top atoms that face each other across a trough (Al–H and As–H)"}, {"series": "recombinative desorption, as the site changes (reaction: H* + H* → H₂(g); crystal: AlAs; face: (110); cover of the other sites: none)", "what_changes": "the site", "here": "at two top atoms that face each other across a trough (Al–H and As–H)"}, {"series": "recombinative desorption, as the reaction changes (crystal: AlAs; face: (110); cover of the other sites: none; site: two top atoms that face each other across a trough)", "what_changes": "the reaction", "here": "H* + H* → H₂(g), at two top atoms that face each other across a trough (Al–H and As–H)"}], "method": {"slab": "The slab has 5 atomic layers, and was built at the bulk's r²SCAN+rVV10 lattice constants. Its lowest layer is held, as is the underside's ending of H. The top's reconstruction and cover were chosen, and weren't tested against others. For this record DFT relaxed all but the 24 held atoms of the slab's 74 (Al₃₀As₃₀H₁₄), in a periodic cell of 12.02 by 11.33 Å at 90° (1.36 nm²) that is 22.5 Å high. Any DFT that went into making the slab beforehand, as for its lattice constants, was done in our DFT code, another plane-wave PAW code.", "dft": "Plane-wave PAW DFT in VASP 6.6.1, with a cutoff of 500 eV, a 2×2 mesh of k-points shifted from Γ by 0.5 and 0.5 of a step, Gaussian smearing of 0.02 eV and a dipole correction. Each gas is one molecule in a box, at the same cutoff. The PAW datasets are VASP's Al, As_d and H_GW, whose projectors are applied in real space on slabs. Structures were converged on r²SCAN+rVV10's own forces, to 0.03 eV/Å unless a doubt says otherwise, by our optimiser, in which a learned potential only chooses the next point. Each energy is then a single point from a fresh start, with its total moment held at a whole number. Where a closed shell on a slab had orbitals that polarise easily, or a narrow gap, a start with opposed moments was tried too, and a triplet if that won, if the gap was narrow or, in r²SCAN+rVV10, if one atom had filled and empty levels close together. A molecule with a small gap was tried at other total moments. Other methods began from r²SCAN+rVV10's moments, and on a slab kept an open shell's total. The lowest state is given, and that search can miss a lower one. The values in HSE06-D3(BJ), rev-vdW-DF2 and RPBE are such single points on r²SCAN+rVV10's structures, and not those methods' own minima or saddles. RPBE has no dispersion term, so can put a state that dispersion binds, as it does a large adsorbed molecule, far too high. The values on a finer k-mesh are single points on the same structures. Short launches in RPBE start each run, seed its spins, and print the charges of r²SCAN+rVV10's orbitals, which they then hold still. Their energies and forces, of which VASP can warn, aren't used.", "search": "Paths were searched with the potential PET-MAD (PET-MAD-S 1.6, learned from r²SCAN without spin), with D3(BJ) added. From 1 choice of reacting atoms it relaxed 95 poses with the bonds half made, tried to climb from 1 of them to saddles, and drove the bonds from 10 other starts, and found 11 paths, repeats included. One of the lowest paths was then tried in DFT. Each saddle has a negative curvature in DFT, and was followed down on both sides. A lower path, or another reaction altogether, may exist.", "zero_point_terms": "They are harmonic, from the vibrations of 10 atoms at and around the reacting bonds, with all the others held. Each is for r²SCAN+rVV10's own states, and needn't suit a method whose value is between others. DFT's are from central differences of 0.03 Å, which soften the turning of an X–H, so that a free H₂'s or HF's reads up to about 200i cm⁻¹. "}, "known_errors": ["This sort of step missed our check against measurements. Against 6 measured barriers to the desorption of H₂ from Si, Ge and diamond, and of HCl and HBr from Ge, with zero-point terms added and the lowest of our mechanisms for each, r²SCAN+rVV10 was off by 0.33 eV on average (15% of their mean size), and too high in 4. On the same structures the error was 0.34 eV (15%) in HSE06-D3(BJ), 0.43 eV (19%) in rev-vdW-DF2, 0.49 eV (21%) in RPBE. Of 8 differences over 0.3 eV between those cases, r²SCAN+rVV10 had the right sign in 8, and was off by 0.63 eV (39%) on average. Most of the references rest on desorption peaks with an assumed prefactor, and are uncertain by about 15%. The largest misses, on diamond, are each for one mechanism. These checks, and any counts of repeated searches, are from calculations in our DFT code, another code. On our DFT code's structures for 81 cases, VASP's barriers and energies differed from that code's by a mean 0.016 eV in r²SCAN+rVV10 (1.4% of their mean size), by 0.009 eV or less in HSE06-D3(BJ) and RPBE (under 1%), and by 0.031 eV in rev-vdW-DF2 (3%). In the 38 quickest of 64 cases that were repeated whole, r²SCAN+rVV10's values differed by a median 0.013 eV (1%). But three of those searches ended with another path or site, and had values up to fourfold, or 1.5 eV, apart.", "In 94 random steps of this kind, a second search with two to four times the tries found a path more than 0.1 eV lower, or one with no barrier, in 6, where barriers averaged 1.0 eV. Six slower ones hadn't ended, and neither search can find a mechanism that wasn't among its routes.", "In our DFT code, a finer k-mesh moved barriers and reaction energies by under 0.01 eV on average (under 1%), and by 0.17 eV at most.", "Energies are electronic ones, extrapolated to no smearing, with no zero-point, thermal or entropy terms and no spin–orbit coupling. They hold for this slab and coverage, and the slab's size wasn't varied for this case."], "reacting_bonds": {"site_and_mechanism": "the two groups join and leave", "bonds_to_form": ["H73–H74"], "bonds_to_break": ["Al8–H73", "As10–H74"]}, "outcome": "One saddle was found on the path.", "values": [{"quantity": "barrier", "definition": "The energy of the saddle less that of the surface before the step.", "eV": {"r²SCAN+rVV10": 0.58, "HSE06-D3(BJ)": 0.66, "rev-vdW-DF2": 0.52, "RPBE": 0.55, "r²SCAN+rVV10 on a finer k-mesh": 0.59}, "agreement": "The slab's 3 methods with dispersion span 0.14 eV, or 24% of r²SCAN+rVV10's value.", "zero_point_term_to_add_eV": {"r²SCAN+rVV10": -0.1}}, {"quantity": "reverse barrier", "definition": "The energy of the saddle less that of the path's end.", "eV": {"r²SCAN+rVV10": 0.86, "HSE06-D3(BJ)": 0.94, "rev-vdW-DF2": 0.82, "RPBE": 0.9, "r²SCAN+rVV10 on a finer k-mesh": 0.86}, "agreement": "The slab's 3 methods with dispersion span 0.12 eV, or 14% of r²SCAN+rVV10's value.", "zero_point_term_to_add_eV": {"r²SCAN+rVV10": -0.04}}, {"quantity": "reaction energy", "definition": "The energy of the products apart less that of the surface before the step. It's negative where the step releases energy. The surface after is the lowest of 2 relaxed forms.", "eV": {"r²SCAN+rVV10": -0.16, "HSE06-D3(BJ)": -0.12, "rev-vdW-DF2": -0.22, "RPBE": -0.41, "r²SCAN+rVV10 on a finer k-mesh": -0.16}, "agreement": "The slab's 3 methods with dispersion agree on the sign, and span 0.10 eV, or 62% of r²SCAN+rVV10's value. RPBE, without dispersion, has the same sign as r²SCAN+rVV10.", "zero_point_term_to_add_eV": {"r²SCAN+rVV10": -0.11}}, {"quantity": "reaction energy before anything leaves", "definition": "The energy of the path's end less that of the surface before the step.", "eV": {"r²SCAN+rVV10": -0.27, "HSE06-D3(BJ)": -0.28, "rev-vdW-DF2": -0.29, "RPBE": -0.34, "r²SCAN+rVV10 on a finer k-mesh": -0.27}, "agreement": "The slab's 3 methods with dispersion agree on the sign, and span 0.02 eV, or 7% of r²SCAN+rVV10's value. RPBE, without dispersion, has the same sign as r²SCAN+rVV10.", "zero_point_term_to_add_eV": {"r²SCAN+rVV10": -0.05}}, {"quantity": "desorption energy of what leaves", "definition": "The energy of the products apart less that of the path's end. It includes the surface's relaxation afterwards, and no barrier to it was searched for.", "eV": {"r²SCAN+rVV10": 0.11, "HSE06-D3(BJ)": 0.15, "rev-vdW-DF2": 0.07, "RPBE": -0.07, "r²SCAN+rVV10 on a finer k-mesh": 0.11}, "agreement": "The slab's 3 methods with dispersion agree on the sign, and span 0.08 eV, or 73% of r²SCAN+rVV10's value. RPBE, without dispersion, has the opposite sign to r²SCAN+rVV10.", "zero_point_term_to_add_eV": {"r²SCAN+rVV10": -0.06}}], "rate_constants": {"about": "log₁₀ of rates in s⁻¹ over one saddle at one site, by harmonic transition-state theory. Each takes its method's energies, and r²SCAN+rVV10's quantum vibrations of the atoms that the zero-point terms cover, with those under 50 cm⁻¹ raised to that. The spread is that of the methods with dispersion. It isn't the whole error, since tunnelling, other paths, anharmonic motion and the other atoms' entropy are left out. None is given where a barrier is too low for the theory, or from a molecule that the method binds by under 3kT. They haven't been checked against measurements, and aren't rates of growth or etching.", "tables": [{"of": "From the surface before the step over the saddle.", "rates": [{"celsius": 400, "log10_per_second": {"r²SCAN+rVV10": 9.1, "HSE06-D3(BJ)": 8.5, "rev-vdW-DF2": 9.5, "RPBE": 9.3}, "spread_in_decades": 1.0}, {"celsius": 550, "log10_per_second": {"r²SCAN+rVV10": 9.8, "HSE06-D3(BJ)": 9.3, "rev-vdW-DF2": 10.2, "RPBE": 10.0}, "spread_in_decades": 0.9}, {"celsius": 700, "log10_per_second": {"r²SCAN+rVV10": 10.3, "HSE06-D3(BJ)": 9.9, "rev-vdW-DF2": 10.6, "RPBE": 10.4}, "spread_in_decades": 0.7}]}]}, "notes": ["HSE06-D3(BJ)'s exact exchange is on VASP's coarser grid (PRECFOCK = Fast). "], "states": {"about": "All of these are r²SCAN+rVV10's, unless a key names another method. An atom's number is its place in the cell, and a bonded neighbour is any atom within about 1.3 times the sum of the covalent radii, which at a saddle can be a mere contact. Energies count from the surface before the step, with any arriving gas far away. An imaginary wavenumber is from DFT's curvature along a direction that the optimiser's model gave, so its size is roughly a lower limit. Stiff vibrations are the harmonic ones above 1300 cm⁻¹, of the atoms around the reacting bonds alone. A slab's gap and edges are those of the whole thin slab at its k-points, surface states and underside included, so they aren't the material's own. Those points omit Γ, so they can overstate even the slab's gap, and serve only to compare states. Where a molecule has no bound empty level, its LUMO is a state of its box. The dipole is the whole cell's, and is positive where its positive end is on top. Bader's charges are from VASP's smooth valence density, in basins that critic2 found, and in tests lay up to 0.23 e from those of our DFT code (about 6% of Si's, and 10% of H's). ", "in_order": [{"state": "the surface before the step", "is": "a minimum", "energy_eV": 0.0, "lengths_Å": {"H73–H74": 3.14, "Al8–H73": 1.6, "As10–H74": 1.51}, "stiff_vibrations_per_cm": [1854, 2215], "bonded_neighbours_Å": {"Al8": "H73 1.60, As5 2.49, As4 2.49, As20 2.50", "As10": "H74 1.51, Al1 2.46, Al2 2.46, Al22 2.53", "H73": "Al8 1.60", "H74": "As10 1.51"}, "bader_charges_e": {"Al8": 2.04, "As10": -1.19, "H73": -0.71, "H74": -0.17}, "gap_eV": {"r²SCAN+rVV10": 1.77, "HSE06-D3(BJ)": 2.13}, "band_edges_from_the_vacuum_eV": {"r²SCAN+rVV10": {"highest_filled": -5.69, "lowest_empty": -3.93}, "HSE06-D3(BJ)": {"highest_filled": -5.89, "lowest_empty": -3.75}}, "dipole_e_Å": 0.03}, {"state": "the path's start", "is": "a minimum", "energy_eV": 0.0, "lengths_Å": {"H73–H74": 3.15, "Al8–H73": 1.59, "As10–H74": 1.51}}, {"state": "the saddle", "is": "a saddle", "energy_eV": 0.58, "lengths_Å": {"H73–H74": 1.25, "Al8–H73": 1.75, "As10–H74": 1.72}, "angles_deg": {"Al8–H73–H74": 138, "As10–H74–H73": 163}, "imaginary_wavenumber_per_cm": 1028, "stiff_vibrations_per_cm": [1428], "bonded_neighbours_Å": {"Al8": "H73 1.75, As20 2.44, As4 2.46, As5 2.53", "As10": "H74 1.72, Al2 2.43, Al1 2.49, Al22 2.50", "H73": "Al8 1.75", "H74": "As10 1.72"}, "bader_charges_e": {"Al8": 1.99, "As10": -1.52, "H73": -0.57, "H74": 0.07}, "gap_eV": {"r²SCAN+rVV10": 1.73, "HSE06-D3(BJ)": 2.09}, "dipole_e_Å": 0.09}, {"state": "the path's end", "is": "a minimum", "energy_eV": -0.27, "lengths_Å": {"H73–H74": 0.76, "Al8–H73": 2.36, "As10–H74": 3.42}, "stiff_vibrations_per_cm": [4178], "bonded_neighbours_Å": {"Al8": "As20 2.42, As4 2.42, As5 2.42", "As10": "Al2 2.41, Al1 2.41, Al22 2.46", "H73": "H74 0.76", "H74": "H73 0.76"}, "bader_charges_e": {"Al8": 1.92, "As10": -1.84, "H73": -0.03, "H74": 0.0}, "gap_eV": {"r²SCAN+rVV10": 1.88, "HSE06-D3(BJ)": 2.23}, "dipole_e_Å": 0.14}, {"state": "the surface after the step", "is": "a minimum", "bonded_neighbours_Å": {"Al8": "As5 2.41, As4 2.41, As20 2.41", "As10": "Al1 2.41, Al2 2.41, Al22 2.46"}, "bader_charges_e": {"Al8": 1.88, "As10": -1.83}, "gap_eV": {"r²SCAN+rVV10": 1.85, "HSE06-D3(BJ)": 2.2}, "band_edges_from_the_vacuum_eV": {"r²SCAN+rVV10": {"highest_filled": -5.81, "lowest_empty": -3.96}, "HSE06-D3(BJ)": {"highest_filled": -6.0, "lowest_empty": -3.79}}, "dipole_e_Å": 0.07}, {"state": "the leaving gas", "is": "a molecule of H₂", "lengths_Å": {"H73–H74": 0.74}, "stiff_vibrations_per_cm": [4374], "bonded_neighbours_Å": {"H73": "H74 0.74", "H74": "H73 0.74"}, "bader_charges_e": {"H73": -0.03, "H74": 0.03}, "homo_lumo_gap_eV": {"r²SCAN+rVV10": 10.86, "HSE06-D3(BJ)": 11.46}}]}, "structures": {"about": "Positions in Å of the reacting groups and the atoms that hold them, with the vacuum along +z. The slab is periodic in its plane, so two bonded atoms may be printed a cell apart. The minima and saddles are r²SCAN+rVV10's.", "the path's start": "Al1 -0.20 10.96 14.81; Al2 4.23 10.97 14.82; As4 2.02 3.99 15.53; As5 5.98 4.00 15.51; Al8 3.99 5.50 15.38; As10 2.01 9.94 15.14; As20 4.02 6.94 13.33; Al22 2.05 8.33 13.20; H73 3.96 6.52 16.59; H74 2.03 9.00 16.31", "the saddle": "Al1 -0.04 10.74 14.87; Al2 4.19 10.85 14.81; As4 1.97 4.05 15.52; As5 5.85 4.21 15.56; Al8 3.80 5.67 15.20; As10 2.14 9.63 15.31; As20 4.03 7.00 13.17; Al22 2.05 8.39 13.14; H73 3.30 7.06 16.14; H74 2.68 8.13 15.95", "the path's end": "Al1 0.00 10.83 14.84; Al2 4.01 10.84 14.83; As4 2.00 4.01 15.50; As5 6.01 4.01 15.50; Al8 4.00 5.23 14.89; As10 2.01 9.67 15.50; As20 4.01 7.02 13.27; Al22 2.01 8.44 13.36; H73 4.22 6.44 16.90; H74 3.82 6.97 16.54"}, "run_times": ["relaxations with the learned potential PET-MAD and D3(BJ) (74 atoms): 34 s on 8 vCPUs (AMD EPYC).", "search for the step's paths with the learned potential PET-MAD and D3(BJ) (74 atoms): 284 s on 16 vCPUs (AMD EPYC).", "r²SCAN+rVV10 relaxation in VASP, with the learned potential PET-MAD choosing the steps, 3 runs (72 to 74 atoms): 354 to 697 s each on 32 vCPUs (AMD EPYC, Intel Xeon).", "r²SCAN+rVV10 single point in VASP, after a rough start in RPBE, 11 runs (72 to 74 atoms): 356 to 2,462 s each on 32 vCPUs (AMD EPYC, Intel Xeon).", "r²SCAN+rVV10 search for saddles and their ends in VASP, with the learned potential PET-MAD choosing the steps (74 atoms): 3,286 s on 32 vCPUs (AMD EPYC).", "r²SCAN+rVV10 relaxation of a molecule in VASP, with the learned potential PET-MAD choosing the steps (2 atoms): 66 s on 8 vCPUs (Intel Xeon).", "r²SCAN+rVV10 single point of a molecule in VASP, after a rough start in RPBE, 2 runs (2 atoms): 38 to 91 s each on 8 vCPUs (AMD EPYC).", "rev-vdW-DF2 single point of a molecule in VASP, after a rough start in RPBE (2 atoms): 34 s on 8 vCPUs (AMD EPYC).", "RPBE single point of a molecule in VASP, after a rough start in RPBE (2 atoms): 18 s on 8 vCPUs (AMD EPYC).", "HSE06-D3(BJ) single point of a molecule in VASP, after a rough start in RPBE (2 atoms): 25 s on 8 vCPUs (AMD EPYC).", "rev-vdW-DF2 single point in VASP, after a rough start in RPBE, 4 runs (72 to 74 atoms): 483 to 624 s each on 32 vCPUs (AMD EPYC, Intel Xeon).", "RPBE single point in VASP, after a rough start in RPBE, 4 runs (72 to 74 atoms): 276 to 498 s each on 32 vCPUs (AMD EPYC).", "HSE06-D3(BJ) single point in VASP, after a rough start in RPBE, 4 runs (72 to 74 atoms): 1,775 to 12,563 s each on 32 vCPUs (AMD EPYC, Intel Xeon).", "r²SCAN+rVV10 force constants by finite differences in VASP, 4 runs (72 to 74 atoms): 4,558 to 7,119 s each on 32 vCPUs (AMD EPYC, Intel Xeon).", "r²SCAN+rVV10 force constants by finite differences in VASP (2 atoms): 291 s on 8 vCPUs (AMD EPYC)."]}